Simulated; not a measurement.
{"formula": "InSiS3", "space_group": "P-31m", "property": "surface energy and band edges", "of": {"face": "(1 0 -1 3)", "termination": "S, with S at 0.67 Å, half a plane of Si at 1.18 Å, S at 1.34 Å, In at 1.56 Å, S at 2.02 Å and S at 2.69 Å beneath it as cut"}, "method": {"name": "r²SCAN+rVV10 on a slab, with HSE06 for the band edges that are marked so", "program": "dft", "known_error": "In our tests on ten faces, ionisation energies were on average 0.4 eV off in HSE06 and 0.8 in r²SCAN, and up to 1.1 and 1.7 too low (MgO), and seven faces' affinities 0.3 and 0.4 eV off on average, and up to 0.9 and 1.2; the surface energy is untested."}, "notes": ["Layers, chains or molecules can stay where the learned potential left them, with forces under the limit, so the outer atoms' moves are unsure.", "The cut isn't flat, but goes round some atoms.", "The cut breaks 3.7 In–S (2.67 Å) bonds per nm², for the two new faces together.", "The slab is bare and stoichiometric. A learned potential (PET-OMat) chose its cut and starting positions, from which r²SCAN+rVV10 relaxed it, with its middle held. A reconstruction may have been missed.", "The remaining notes are on the crystal's structure and ground state.", "The gap in r²SCAN+rVV10 is typically 20 to 30% too narrow, by our tests."], "structure": {"cell": {"a": 6.209, "c": 6.546}, "sites": [["In", "2c", "1/3", "2/3", 0], ["Si", "2e", 0, 0, 0.1721], ["S", "6k", 0.3324, 0, 0.2568]], "relaxed_in": "r²SCAN+rVV10", "starting_structure": "a calculated one from the Alexandria database", "slab": {"atoms": 90, "thickness_A": 18.2, "surface_cell": {"a": 6.21, "b": 17.68, "gamma": 79.9}}}, "values": {"surface_energy_J_per_m2": 0.33, "ionisation_energy_eV": 6.33, "electron_affinity_eV": 4.71, "ionisation_energy_hse06_eV": 6.67, "electron_affinity_hse06_eV": 4.55, "gap_at_face_eV": 1.62, "tensile_surface_stress_averaged_over_directions_N_per_m": 0.2, "outer_atoms_move_out_from_slab_middle_A": {"S": -0.03}}, "ground_state": {"method": "r²SCAN+rVV10", "program": "dft", "energy_above_hull_meV_per_atom": 0, "magnetic_order": "none"}, "run_times": {"this_property": ["The learned potential PET-OMat, first guess at the structure, which DFT may not use (10 atoms): 17 s on 4 vCPUs (Intel Xeon).", "The learned potential PET-OMat, screening and relaxations of candidate slabs, 3 runs (at most 128 atoms): from 2.5 min to 4.2 min (both of those: 1 face) on 16 vCPUs, summing to 10 min.", "r²SCAN+rVV10 relaxation in a fixed cell (20 atoms, 9 k-points, cell with vacuum, 2 steps): 13 s on 4 vCPUs (Intel Xeon 6975P-C).", "r²SCAN+rVV10 single point, 2 runs: 6 s (10 atoms, 4×4×4 k-mesh) and 12 s (20 atoms, 16 k-points, cell with vacuum) on 4 vCPUs (Intel Xeon 6975P-C).", "r²SCAN+rVV10 relaxation in a fixed cell, 7 runs (cell with vacuum): from 11 s (30 atoms, 9 k-points, 2 steps) to 3.6 min (140 atoms, 9 k-points, 8 steps) on 16 vCPUs (AMD EPYC), summing to 9.2 min.", "r²SCAN+rVV10 single point, 4 runs: from 7 s (20 atoms, 4 k-points, cell with vacuum) to 21 s (30 atoms, 16 k-points, cell with vacuum) on 4 vCPUs (AMD EPYC), summing to 55 s.", "r²SCAN+rVV10 single point, 10 runs: from 11 s (10 atoms, 252 k-points) to 1.8 min (140 atoms, 9 k-points, cell with vacuum) on 16 vCPUs (AMD EPYC), summing to 7.9 min.", "r²SCAN+rVV10 single point with band energies, 4 runs (cell with vacuum): from 12 s (30 atoms, 16 k-points, bands at 7 k-points) to 3.8 min (140 atoms, 4 k-points, bands at 14 k-points) on 16 vCPUs (AMD EPYC), summing to 9.8 min.", "r²SCAN+rVV10 single point with band energies (10 atoms, 4×4×4 k-mesh, bands at 1 k-point): 8 s on 4 vCPUs (AMD EPYC).", "HSE06 single point with band energies (10 atoms, 4×4×4 k-mesh, bands at 3 k-points): 14 s on 16 vCPUs (AMD EPYC 9R45).", "HSE06 single point, 4 runs (cell with vacuum): from 9 s (20 atoms, 4 k-points) to 3.5 min (90 atoms, 2 k-points) on 16 vCPUs (AMD EPYC), summing to 7.6 min.", "Together these used 12 vCPU-hours.", "These runs were for 4 cuts of its faces together."]}}